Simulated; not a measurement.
{"formula": "Ra3CoO5", "space_group": "I4/mcm", "property": "electric field gradients and quadrupole couplings", "method": {"name": "r²SCAN+U (U = 2.3 eV on Co)", "program": "dft", "known_error": "In our tests on 74 crystals, none a known magnet or with a U, 83 quadrupole couplings lay typically 10% from the measured ones, but small ones can be far off, and in four salts with nearly degenerate d orbitals Fe's Mössbauer splittings were mostly 1.6 to 3 times too large."}, "notes": ["The gradients are for atoms at rest. Vzz is the tensor's principal value of largest size. A coupling is the size of eQVzz/h, for the isotope's tabulated quadrupole moment Q (Stone, IAEA, INDC(NDS)-0833, 2021). A site's number counts its element's sites in the structure's order.", "We haven't compared a gradient at Ra1 and Ra2 with measurement, so the known error doesn't cover it.", "The gradients are those of the magnetic state, whose order, uneven filling of the orbitals or slight distortion can give a site a gradient or an asymmetry that the structure's symmetry forbids. Where it makes a site's atoms differ, the largest is given. An NQR line leaves out the hyperfine field of that order, which would split it.", "The values leave out spin–orbit coupling.", "The remaining notes are on the crystal's structure and ground state.", "One compound that might be among its lowest competing phases, Ra₈Co₇O₂₁ (structure by analogy, space group Fdd2, with 72 atoms in its primitive cell), went uncalculated, so the energy above the hull may be too low.", "Nearly all the compounds of Ra from which the hull is built are copies of like elements' compounds, so a missing competing phase is likelier than usual.", "In our tests on oxides, the gap in r²SCAN with a U missed measured ones by 0.5 eV on average, and was about as often too wide as too narrow.", "With spin–orbit coupling a gap in r²SCAN+U is usually too narrow, so it needn't be nearer the real one than the gap without.", "r²SCAN+U can choose the wrong magnetic order, or give one to a crystal that really has none."], "caution": "The crystal's structure or ground state is in some doubt; see the notes after the results.", "values": {"sites": {"Ra1": {"Vzz_1e21_V_per_m2": -17.1, "asymmetry": 0.0}, "Ra2": {"Vzz_1e21_V_per_m2": -29.8, "asymmetry": 0.01}, "Co": {"Vzz_1e21_V_per_m2": -2.21, "asymmetry": 0.0, "Vzz_axis": "along c", "isotope": "59Co", "quadrupole_coupling_size_MHz": 22.4, "highest_NQR_line_MHz": 4.81}, "O1": {"Vzz_1e21_V_per_m2": 2.05, "asymmetry": 0.0, "isotope": "17O", "quadrupole_coupling_size_MHz": 1.27, "highest_NQR_line_MHz": 0.38}, "O2": {"Vzz_1e21_V_per_m2": 2.92, "asymmetry": 0.23, "isotope": "17O", "quadrupole_coupling_size_MHz": 1.81, "highest_NQR_line_MHz": 0.537}}}, "structure": {"cell": {"a": 7.521, "c": 11.842}, "sites": [["Ra", "4a", 0, 0, 0.25], ["Ra", "8h", 0.1776, 0.6776, 0], ["Co", "4b", 0, 0.5, 0.25], ["O", "4c", 0, 0, 0], ["O", "16l", 0.1348, 0.6348, 0.3415]], "relaxed_in": "r²SCAN+U (U = 2.3 eV on Co)", "starting_structure": "a guess, made by putting other elements into another crystal's structure, with its cell estimated from like compounds, by learned potentials and a fit to DFT's volumes"}, "ground_state": {"method": "r²SCAN+U", "program": "dft", "energy_above_hull_meV_per_atom": 0, "magnetic_order": "antiferromagnetic"}, "notes_on_the_results": {"notes": ["By Löwdin's projections, Co's d orbitals hold 6.90 electrons, and dxy + dx²−y² − (dxz + dyz)/2 − dz² is −0.02, with z along the axis of Vzz. These counts move charge from anions to cations, so they compare only between sites with like neighbours, and to about 0.03 electron. A positive imbalance makes Vzz more positive, but uneven p orbitals, which aren't counted, often outweigh it.", "The remaining notes are on the crystal's structure and ground state.", "The ground state's band edges weren't searched for again with spin–orbit coupling, so its gap with that may be too wide."]}, "run_times": {"this_property": ["r²SCAN+U single point with electric field gradients (36 atoms, 64 k-points, spin-polarised): 80 s on 16 vCPUs (Intel Xeon).", "r²SCAN+U single point (36 atoms, 64 k-points, spin-polarised): 2.8 min on 16 vCPUs (Intel Xeon).", "Together these used 67 vCPU-minutes."]}}